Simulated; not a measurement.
{"formula": "CsSbS2", "space_group": "P2_1/c", "property": "surface energy and band edges", "of": {"face": "(1 0 0)", "termination": "Cs, with S at 0.21 Å beneath it as cut"}, "method": {"name": "r²SCAN+rVV10 on a slab, with HSE06 for the band edges that are marked so", "program": "dft", "known_error": "In our tests on ten faces, ionisation energies were on average 0.4 eV off in HSE06 and 0.8 in r²SCAN, and up to 1.1 and 1.7 too low (MgO), and seven faces' affinities 0.3 and 0.4 eV off on average, and up to 0.9 and 1.2; the surface energy is untested."}, "notes": ["The cut breaks 17.2 Cs–S (3.55 to 3.73 Å) bonds per nm², for the two new faces together.", "The slab is bare and stoichiometric. A learned potential (PET-OMat) chose its cut and starting positions, from which r²SCAN+rVV10 relaxed it, with its middle held. A reconstruction may have been missed.", "The values leave out spin–orbit coupling.", "The remaining notes are on the crystal's structure and ground state.", "The gap in r²SCAN+rVV10 is typically 20 to 30% too narrow, by our tests."], "structure": {"cell": {"a": 7.539, "b": 9.802, "c": 7.121, "beta": 102.32}, "sites": [["Cs", "4e", 0.1564, 0.0688, 0.2896], ["Sb", "4e", 0.4059, 0.6675, 0.3617], ["S", "4e", 0.1849, 0.7452, 0.547], ["S", "4e", 0.3174, 0.0655, 0.8019]], "relaxed_in": "r²SCAN+rVV10", "starting_structure": "a measured one from the Crystallography Open Database", "slab": {"atoms": 48, "thickness_A": 22.1, "surface_cell": {"a": 7.12, "b": 9.8, "gamma": 90.0}}}, "values": {"surface_energy_J_per_m2": 0.26, "ionisation_energy_eV": 4.25, "electron_affinity_eV": 2.1, "ionisation_energy_hse06_eV": 4.56, "electron_affinity_hse06_eV": 1.94, "gap_at_face_eV": 2.15, "tensile_surface_stress_averaged_over_directions_N_per_m": 0.3, "outer_atoms_move_out_from_slab_middle_A": {"Cs": -0.12}}, "ground_state": {"method": "r²SCAN+rVV10", "program": "dft", "energy_above_hull_meV_per_atom": 0, "magnetic_order": "none"}, "notes_on_the_results": {"notes": ["Another cut of this face gives 0.18 J/m²."]}, "run_times": {"this_property": ["The learned potential PET-OMat, first guess at the structure, which DFT may not use (16 atoms): 13 s on 4 vCPUs (Intel Xeon).", "The learned potential PET-OMat, screening and relaxations of candidate slabs, 3 runs (at most 128 atoms): from 62 s (1 face) to 7.5 min (15 faces) on 16 vCPUs (AMD EPYC), summing to 9.7 min.", "r²SCAN+rVV10 relaxation in a fixed cell, 10 runs (cell with vacuum): from 18 s (32 atoms, 6 k-points, 6 steps) to 60 s (48 atoms, 9 k-points, 12 steps) on 16 vCPUs (AMD EPYC), summing to 6.0 min.", "r²SCAN+rVV10 single point, 9 runs: from 14 s (16 atoms, 3×3×3 k-mesh) to 33 s (32 atoms, 9 k-points, cell with vacuum) on 4 vCPUs, summing to 3.6 min.", "r²SCAN+rVV10 single point, 8 runs (cell with vacuum): from 14 s (32 atoms, 9 k-points) to 31 s (48 atoms, 9 k-points) on 16 vCPUs (AMD EPYC), summing to 2.8 min.", "r²SCAN+rVV10 single point with band energies, 5 runs (48 atoms, cell with vacuum): from 42 s (9 k-points, bands at 14 k-points) to 78 s (6 k-points, bands at 17 k-points) on 16 vCPUs (AMD EPYC), summing to 4.6 min.", "r²SCAN+rVV10 single point with band energies (16 atoms, 20 k-points, bands at 1 k-point): 11 s on 4 vCPUs (AMD EPYC).", "HSE06 single point with band energies (16 atoms, 20 k-points, bands at 4 k-points): 24 s on 16 vCPUs (AMD EPYC).", "HSE06 single point, 4 runs (32 atoms, cell with vacuum): from 36 s (2 k-points) to 54 s (4 k-points) on 16 vCPUs (AMD EPYC), summing to 3.0 min.", "Together these used 7.3 vCPU-hours.", "These runs were for 5 cuts of its faces together."]}}